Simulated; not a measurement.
{"formula": "ScCoCuIn", "space_group": "F-43m", "property": "Bader charges", "method": {"name": "r²SCAN, with Bader's analysis of the density", "program": "our DFT code", "known_error": "In our tests on over 100 crystals, our DFT code's and VASP's mean charges of an element differed by 0.01 e in the median, and by about 0.3 e at most, in perchlorates, where our DFT code's match a calculation with all the electrons."}, "notes": ["A Bader charge is not an oxidation state: in a salt it's usually smaller, and in an alloy it also counts how the atoms share the space.", "Our own script averages the atoms' charges, and gives any maximum of the density on a bond between two like atoms of a non-metal or metalloid to those atoms.", "Electrons between the atoms, as in an electride, count as an atom's unless the density has a maximum there.", "The remaining notes are on the crystal's structure and ground state.", "r²SCAN puts the magnetic metals Cr, Fe and Co too low in energy beside many of their compounds, so one that has been made can seem unstable, most of all where that element is among its competing phases.", "r²SCAN can give a metal moments that are too large, or that the real one lacks, and can choose the wrong order."], "values": {"mean_charges_e": {"Sc": 1.48, "Co": -0.61, "Cu": -0.69, "In": -0.19}, "mean_basin_volumes_Å3": {"Sc": 10.8, "Co": 16.8, "Cu": 16.6, "In": 19.7}}, "structure": {"cell": {"a": 6.35}, "sites": [["Sc", "4a", 0, 0, 0], ["Co", "4c", 0.25, 0.25, 0.25], ["Cu", "4d", 0.75, 0.75, 0.75], ["In", "4b", 0.5, 0.5, 0.5]], "relaxed_in": "r²SCAN", "starting_structure": "a calculated one from the Open Quantum Materials Database"}, "ground_state": {"method": "r²SCAN", "program": "our DFT code", "energy_above_hull_meV_per_atom": 46, "magnetic_order": "antiferromagnetic"}, "run_times": {"this_property": ["Our DFT code, r²SCAN single point with Bader charges (8 atoms, 1,728 k-points, spin-polarised): 46 s on 16 vCPUs (AMD EPYC)."]}}